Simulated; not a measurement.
{"formula": "HfTi2Pd4Sb4", "space_group": "I-42m", "property": "electronic permittivity and Born charges", "method": {"name": "HSE06 perturbation theory, with the ions held, on the structure from r²SCAN", "program": "dft", "known_error": "In our tests of HSE06 on 19 crystals without moments, the electronic permittivity was typically 2% from the measured one, and at worst 35% too low."}, "notes": ["The structure's stability wasn't tested in HSE06.", "The values leave out spin–orbit coupling."], "caution": "Some of these results are doubtful; see the notes after them.", "structure": {"cell": {"a": 6.233, "c": 12.271}, "sites": [["Hf", "2a", 0, 0, 0], ["Ti", "4d", 0, 0.5, 0.25], ["Pd", "8i", 0.2405, 0.2405, 0.1317], ["Sb", "4c", 0, 0.5, 0], ["Sb", "4e", 0, 0, 0.2608]], "relaxed_in": "r²SCAN", "starting_structure": "a calculated one from the Open Quantum Materials Database"}, "values": {"electronic_permittivity": null, "refractive_index": null, "principal_refractive_indices": null, "birefringence": null, "reflectance_below_the_gap": null, "electronic_polarisability_Å3_per_formula_unit": null, "electronic_permittivity_tensor": null, "born_charges_e": null}, "ground_state": {"method": "r²SCAN", "program": "dft", "energy_above_hull_meV_per_atom": 5, "magnetic_order": "none"}, "notes_on_the_results": {"notes": ["Those differ slightly, which adds to the error of any difference between the runs, and can by itself fail a check.", "The numbers that follow are only as calculated, and are too unsure to count as results. The response to a field didn't converge with the k-points of our usual mesh, and no finer one was run.", "Electronic permittivity ε∞, with the ions held: 17.30 in the plane of a and b and 17.09 along c, with a mean of 17.23. Well below the gap and above the vibrations, the mean gives a refractive index of 4.150, and the birefringence is 0.025, with the lower index for a field along c.", "Born charges in e, as means over directions: Hf +3.11 (principal values +2.64, +3.34 and +3.34), Ti +2.79, Pd −3.05 (principal values −3.33, −3.14 and −2.67), Sb1 +0.59 (principal values +0.16, +0.40 and +1.22), Sb2 +1.15 (principal values +1.03, +1.05 and +1.38).", "Where the gap without exact exchange is narrow or closed, as it is here, HSE06's electronic permittivity can be far off.", "The remaining notes are on the crystal's structure and ground state.", "Without spin–orbit coupling, a narrow gap in r²SCAN of a compound of Sb, Te, Hg or Tl can be too wide as well as too narrow."]}, "run_times": {"this_property": ["HSE06 single point (11 atoms, 32 k-points): 19 s on 16 vCPUs (AMD EPYC).", "HSE06 DFPT permittivity and Born charges with their ground state (11 atoms, 32 k-points): 17 min on 16 vCPUs (AMD EPYC).", "r²SCAN DFPT permittivity and Born charges with their ground state (11 atoms, 32 k-points): 5.5 min on 4 vCPUs (AMD EPYC).", "r²SCAN DFPT permittivity and Born charges with their ground state (11 atoms, 5×5×5 k-mesh, further k-points of its own for the field's response): 78 s on 16 vCPUs (Intel Xeon).", "Together these used 5.3 vCPU-hours."]}}